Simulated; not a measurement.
{"formula": "Co2MnGe", "space_group": "Fm-3m", "property": "relaxed structure and ground state", "method": {"name": "OFR2", "program": "VASP 6.6.1", "in_general": "The crystal is relaxed with density functional theory in VASP, a plane-wave PAW code, using OFR2, a meta-GGA functional that takes the density's Laplacian in place of the orbitals' kinetic energy, with spin. DFT starts from a learned potential's guess (PET-MAD or PET-OMat) where that lies near the starting structure, and from the starting structure too where the guess goes far. A few collinear magnetic orders are tried wherever a moment survives, and the relaxation keeps the starting symmetry unless such an order lowers it. All this is at 0 K, for perfectly ordered crystals, without zero-point energy, spin–orbit coupling, a Hubbard U or long-range dispersion forces. VASP gives the energies, forces and stresses, and our own optimiser moves the atoms and the cell, with the stress corrected for the finite cutoff. In our tests 14 of 17 magnets with up to four atoms gave a result, for 4 to 38 core-hours each, and most larger ones hadn't after three hours on 16 CPUs. Its stress missed its energy's slope by enough to move the volumes of elemental H, Mn and Fe by 4 to 5%, and its forces on Zr were noisy by up to 0.08 eV/Å. Two elements that it doesn't take here converged in it to energies that seem too low by over 0.1 eV per atom, and a compound could do the same.", "caveats": ["In our tests this functional took one or more elements, which it isn't run on, to energies that seem too low by over 0.1 eV per atom. A compound could do the same."]}, "values": {"volume_Å3_per_atom": 11.33, "density_g_per_cm3": 9.0, "formation_energy_eV_per_atom": -0.29, "band_gap_eV": 0.0, "magnetic_order": "ferromagnetic", "net_spin_moment_μB_per_formula_unit": 5.0, "largest_atomic_spin_moment_μB": 2.97}, "structure": {"cell": {"a": 5.659}, "sites": [["Co", "8c", 0.25, 0.25, 0.25], ["Mn", "4a", 0, 0, 0], ["Ge", "4b", 0.5, 0.5, 0.5]], "relaxed_in": "OFR2", "starting_structure": "a calculated one from the Materials Project", "before_relaxation": {"space_group": "Fm-3m", "cell": {"a": 5.686}, "sites": [["Co", "8c", 0.25, 0.25, 0.25], ["Mn", "4a", 0, 0, 0], ["Ge", "4b", 0.5, 0.5, 0.5]]}}, "notes_on_the_results": {"notes": ["Relaxed Co₂MnGe: space group Fm-3m, 4 atoms in the primitive cell, 11.33 Å³ per atom, 9.00 g/cm³", "Neighbours: Co has 4 Mn at 2.45 Å, 4 Ge at 2.45 Å and 6 Co at 2.83 Å. Mn has 8 Co at 2.45 Å and 6 Ge at 2.83 Å. Ge has 8 Co at 2.45 Å and 6 Mn at 2.83 Å.", "Formation energy: −0.290 eV per atom, from ferromagnetic hcp Co (space group P6_3/mmc), antiferromagnetic γ-Mn (space group I4/mmm, not its usual form) and Ge (space group Fd-3m).", "Magnetism: ferromagnetic, with a net moment of 5.00 μB per formula unit (μ₀M = 1.286 T). The moments within atomic spheres, whose radii are about 0.4 of each atom's shortest bond and so grow with it, are Co 1.06, Mn 2.97 μB.", "This is the lowest state found from nine collinear starts. On the structure relaxed from parallel spins, rougher runs with fewer k-points give the states these energies in meV per Co or Mn atom, by the share of pairs that are opposed: parallel, 0; 1/4 of Co–Mn at 2.45 Å, 1/3 of Co–Co at 2.83 Å and half of Mn–Mn at 4.00 Å, +134; 1/4 of Co–Mn at 2.45 Å, half of Co–Co at 2.83 Å and half of Mn–Mn at 4.00 Å, +169. With each relaxed and with the full k-points, the best other state of this shape lies 169 meV per Co or Mn atom higher. One opposed order ends in a cell of another shape, which differs from this one by a strain of up to 12%, and lies 149 meV per Co or Mn atom above this state. That isn't a coupling of the spins, and isn't counted as one. An order that turns over less often, as with two layers up and two down, or unevenly, as with one spin in four, lies closer to parallel spins, at +134 meV per Co or Mn atom in the rougher runs, but isn't counted as the best other state. The list leaves out further states, from +174 up.", "Band gap (OFR2): none, so it is a metal. The density of states at the Fermi level, averaged over about 0.1 eV, is 0.31 per eV per atom. Its spin polarisation is 100%, in favour of the majority spin. It is a half-metal: the minority spin has a gap of 0.99 eV, with the Fermi level 0.15 eV above the gap's lower edge."]}, "run_times": {"this_calculation": ["VASP, OFR2 single point, 9 runs (light settings): from 53 s (4 atoms, 5×5×5 k-mesh, spin-polarised) to 7.1 min (8 atoms, 256 k-points, spin-polarised) on 4 vCPUs, summing to 33 min.", "VASP, OFR2 single point, 4 runs (spin-polarised): from 5.6 min (8 atoms, 512 k-points) to 25 min (8 atoms, 500 k-points) on 16 vCPUs (AMD EPYC), summing to 55 min.", "The learned potential PET-OMat, finite-difference Hessian to precondition DFT's relaxation, 8 runs: from 6 s to 12 s (both of those: 4 atoms) on 4 vCPUs (AMD EPYC), summing to 69 s.", "VASP, OFR2 relaxation, 8 runs (spin-polarised): from 5.7 min (4 atoms, 432 k-points, 3 steps) to 34 min (8 atoms, 216 k-points, 9 steps) on 16 vCPUs, summing to 2.4 h.", "VASP, OFR2 single point with band energies (4 atoms, 13×13×13 k-mesh, bands at 107 k-points, spin-polarised): 5.8 min on 16 vCPUs (AMD EPYC).", "Together these used 57 vCPU-hours."]}}